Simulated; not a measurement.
{"formula": "BaSc2Si3O10", "space_group": "P2_1/m", "property": "point defect", "of": {"defect": "Mg on Sc's site"}, "method": {"name": "r²SCAN supercell at one k-point, searched from several starting structures in PBEsol, relaxed in VASP, given its energies by single points in our DFT code, corrected for its size, and set against HSE06's band edges", "program": "VASP 6.6.1 for the supercells' structures, with our DFT code for their energies, our DFT code for the band edges and the permittivity, and pydefect 0.10.1 for the correction", "known_error": "Twenty-four acceptors' levels were 0.26 eV from measured ones on average, and mostly too deep; formation energies were 0.5 eV off for Schottky and Frenkel pairs, nearly all in halides, and a like calculation of neutral oxygen vacancies was 0.8 eV off. All those tests but the oxygen vacancies' had VASP's energies for the supercells, and not our DFT code's. The cells weren't relaxed again in our DFT code, which would usually change the energies only slightly. A capture's relaxation and emission peak are more sensitive to that."}, "notes": ["Charges from +1 to −1 were calculated, in a supercell of 96 atoms whose images lie 9.6 Å apart. There, at one mean-value k-point, away from Γ, VASP relaxed eleven defect structures with PBEsol, and then, with r²SCAN, the best at each charge that the defect held. A relaxation stops, often at its first step in the second functional, once it is predicted to gain under 4 meV more in the first or 8 meV in the second, and that gain is counted. One that runs out of steps may have up to 50 meV left. The size correction (after Kumagai and Oba) uses a static permittivity of 9.6 to 10.5 by axis.", "The remaining notes are on the crystal's structure and ground state.", "The gap in r²SCAN is typically 20 to 30% too narrow, by our tests."], "caution": "Some of these results are doubtful; see the notes after them.", "structure": {"cell": {"a": 5.281, "b": 11.948, "c": 6.602, "beta": 107.19}, "sites": [["Ba", "2e", 0.2396, 0.25, 0.4758], ["Sc", "4f", 0.1518, 0.6018, 0.1777], ["Si", "2e", 0.427, 0.25, 0.0121], ["Si", "4f", 0.3028, 0.5537, 0.7104], ["O", "2e", 0.1238, 0.25, 0.8614], ["O", "2e", 0.6539, 0.25, 0.8928], ["O", "4f", 0.102, 0.5424, 0.8577], ["O", "4f", 0.1482, 0.6116, 0.4865], ["O", "4f", 0.4566, 0.0608, 0.6989], ["O", "4f", 0.4587, 0.1424, 0.1686]], "relaxed_in": "r²SCAN", "starting_structure": "a measured one from the Crystallography Open Database"}, "values": {"host_band_gap_eV": 6.84, "stable_charges": null, "transition_levels": [{"charges": "+1/0", "above_valence_band_eV": null, "below_conduction_band_eV": null}, {"charges": "0/-1", "above_valence_band_eV": null, "below_conduction_band_eV": null}], "formation_energy_with_fermi_level_at_valence_band_top_eV": {"+1": null, "0": 1.93, "-1": 3.13}, "formation_energy_with_fermi_level_in_mid_gap_eV": -0.29, "growth_for_these_energies": {"favours_the_defect": "most", "chemical_potentials_from_elements_at_0_K_eV": {"Mg": -5.08, "Sc": -8.2}, "in_equilibrium_with": ["O₂ gas at 1000 K and 1 bar", "solid BaSi₂O₅ from the Materials Project", "solid Mg₂SiO₄ from the Materials Project"]}, "unpaired_electrons": {"+1": null, "0": 1, "-1": 0}, "capture_of_a_carrier": {"charge_before": 0, "captures": "electron", "zero_phonon_line_eV": 5.63, "relaxation_energy_eV": 1.09, "mean_phonon_energy_meV": 75, "huang_rhys_factor": 14.5, "classical_barrier_to_nonradiative_capture_eV": 4.77, "emission_peak_if_radiative_eV": 4.55, "emission_width_at_300_K_eV": 0.71}}, "ground_state": {"method": "r²SCAN", "program": "our DFT code", "energy_above_hull_meV_per_atom": 0, "magnetic_order": "none"}, "notes_on_the_results": {"notes": ["Aligned by the mean electrostatic potential, HSE06's valence-band top lies 0.78 eV below r²SCAN's, and its conduction-band bottom 0.59 eV above r²SCAN's, whose gap is 5.46 eV with the supercell's settings. Unless it is said below, a deep level stays put while those edges move, so its depth changes by that edge's shift.", "The formation energies and levels are from single points in our DFT code with r²SCAN, at the same k-point, on the structures that VASP relaxed: the perfect cell's and the defect's at charges of +1, 0 and −1. The elements' energies are our DFT code's too, as the chemical potentials are. The structures, the spins, the orbitals that decide which states count and the relaxation that follows a capture are VASP's. So are r²SCAN's own gap and band edges above, and the energy by which the perfect crystal traps a carrier, which therefore compares only roughly with the energies here.", "At a charge of −1, it has 6 O at 2.05 to 2.35 Å, where Sc had 6 O at 2.05 to 2.26 Å. At a charge of 0, with one unpaired electron and 75% of the atoms' spin on two O, it has 6 O at 2.09 to 2.21 Å, where Sc had 6 O at 2.05 to 2.26 Å. At a charge of +1, it has 5 O at 1.98 to 2.11 Å, where Sc had 6 O at 2.05 to 2.26 Å (of which 1 O is now 2.60 Å away), and lies 0.4 Å off the site, and one O atom has moved 1.1 Å off its site, and two O have formed a bond of 1.52 Å.", "At a charge of 0 the defect can capture an electron from the conduction-band bottom, which frees 5.63 eV. The atoms then move, by 2.3 amu^½ Å in mass-weighted distance, and give 1.09 eV to phonons, so the emission peaks at 4.55 eV. Of that relaxation, 0.36 eV is the correction for the cell's size, mostly for the ions' polarisation beyond it. The motion and its forces are only those within the cell. By the forces that set off that motion, the phonons' mean energy is 75 meV, and so the Huang–Rhys factor is 14. That makes the band 0.67 eV wide at half its height in the cold, and 0.71 eV at 300 K. The two states' parabolas cross 4.8 eV up, which is the classical barrier to capture without light. Any error in HSE06's gap passes into these energies. Stiff modes rule the phonons' mean energy, so the Huang–Rhys factor is a lower bound. The electron is taken from its band's edge, though by this method it first traps itself in this crystal, by 0.98 eV, which would lower the zero-phonon line by as much. In our tests in GaN, this method's emission peaks were 0.15 to 0.9 eV too low.", "O₂ is taken as no richer than at 1000 K and 1 bar, and all else is at 0 K. With the Fermi level less than 3.70 eV below the conduction-band bottom its energy is below zero, so it would form until it had pushed the Fermi level back.", "By this method, the last hole at a charge of +1 is bound hardly more deeply, if at all, than one that traps itself in the perfect crystal, which gains 0.95 eV with its self-interaction avoided. So it may belong or pass to the host, and that charge may not be stable. This Mg has no valence electron left to give once the defect's charge is −1, so at +1 the further holes are on the host's atoms. Only the nearest neighbours are listed, so longer bonds may be left out. HSE06 often makes so wide a gap too narrow, by a few tenths of an eV or, in the widest, by over 2 eV, so levels may lie further from one edge or both than is given, and one just inside the true gap may be missed. The edges' error also passes into the formation energies of charged states, and of those with a shallow or localised carrier.", "With two or more holes, this defect may have a lower structure than the search found, since two O atoms can then bond, and not every pair was tried. So the values that this is likeliest to change aren't given, and the others are for the structures that were found."]}, "run_times": {"this_property": ["Our DFT code, r²SCAN single point (32 atoms, 24 k-points): 22 s on 4 vCPUs (AMD EPYC).", "Our DFT code, HSE06 single point with band energies (32 atoms, 12 k-points, bands at 3 k-points): 1.8 min on 16 vCPUs (AMD EPYC).", "Our DFT code, r²SCAN single point with band energies (32 atoms, 48 k-points, bands at 4 k-points): 25 s on 16 vCPUs (AMD EPYC).", "Our DFT code, r²SCAN DFPT Γ-point phonons, permittivity and Born charges with their ground state (32 atoms, 24 k-points, further k-points of its own for the field's response): 81 s on 16 vCPUs (AMD EPYC).", "pydefect, finite-size charge corrections, 12 runs: 2 to 4 s each on 4 vCPUs, summing to 31 s.", "Our DFT code, r²SCAN single point, 4 runs (96 atoms, 1 k-point): from 70 s (charged cell) to 2.4 min (spin-polarised) on 4 vCPUs (Intel Xeon), summing to 6.0 min.", "Its runs, timed or not, include those on the perfect crystal, and any on an element, but not those behind its hull of competing phases."]}}